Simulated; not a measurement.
{"formula": "K2NiPuO6", "space_group": "I4/mmm", "property": "refractive index and optical absorption", "method": {"name": "r²SCAN+U by independent particles, moved to HSE06's gap, without excitons, local fields, phonons or spin–orbit coupling", "program": "dft", "known_error": "We have no test on magnets, and in our tests on 54 other crystals with direct gaps over 1.2 eV, it missed the refractive index measured below the gap by 3% on average."}, "notes": ["Spin–orbit coupling, which is left out, splits a partly filled f shell, and may change the gap and this spectrum markedly.", "HSE06 can hold up moments and open a false gap in a compound that is really a metal, as many with one d electron or a mixed valence are.", "The onsets share the error of HSE06's gap. We have no test on such magnets, and in our tests on four magnetic dioxides of actinides HSE06 missed the measured gap by 0.3 eV on average.", "The remaining notes are on the crystal's structure and ground state.", "A partly filled 5f shell has several states in r²SCAN, and a calculation can end in one that is up to 0.1 eV per atom above the lowest, with another gap and another ranking of the magnetic orders. An order of the 5f electrons can distort a crystal far more here than it really does: in our tests it strained a cubic one by 3.5%.", "r²SCAN puts the filled 5f levels of plutonium too high and the empty ones too low, so the real gap may be much wider than r²SCAN's, as it was by 1.5 to 2 eV in our tests of three dioxides.", "The ground state's two gaps alone don't show whether spin–orbit coupling has inverted the bands.", "r²SCAN+U can choose the wrong magnetic order, or give one to a crystal that really has none."], "caution": "Some of these results are doubtful; see the notes after them.", "structure": {"cell": {"a": 5.583, "c": 8.287}, "sites": [["K", "4d", 0, 0.5, 0.25], ["Ni", "2a", 0, 0, 0], ["Pu", "2b", 0, 0, 0.5], ["O", "4e", 0, 0, 0.2703], ["O", "8h", 0.2406, 0.2406, 0]], "relaxed_in": "r²SCAN+U (U = 2.4 eV on Ni)", "starting_structure": "a calculated one from the Alexandria database"}, "values": {"refractive_index_at_long_wavelengths": 3.05, "electronic_permittivity": 9.31, "refractive_index_at_589_nm": 2.46, "refractive_index_at_589_nm_by_polarisation": {"across c": 2.53, "along c": 2.48}, "birefringence_at_long_wavelengths": 0.995, "birefringence_at_589_nm": 0.053, "abbe_number": null, "onset_of_direct_absorption_at_1_per_μm_eV": 1.3, "onset_above_band_gap_eV": 0.22, "onset_of_direct_absorption_at_10_per_μm_eV": 1.33, "direct_absorption_at_589_nm_per_μm": 19, "efficiency_of_an_ideal_solar_cell_0.5_μm_thick_by_direct_absorption_percent": 25.8}, "ground_state": {"method": "r²SCAN+U", "program": "dft", "energy_above_hull_meV_per_atom": 76, "magnetic_order": "ferromagnetic"}, "notes_on_the_results": {"notes": ["Every transition is moved up by 1.07 eV, which makes the least direct gap 1.30 eV, as in HSE06. The band gap in HSE06 is 1.08 eV, and without phonons nothing is absorbed between the two.", "The transition across r²SCAN+U's least direct gap, at Γ, is forbidden or nearly so: its Kane energy 2|p|²/m is under 0.01 eV. The first transition at that point whose mean Kane energy is 1 eV or more lies 1.60 eV higher. But absorption is strong just above that gap, so the transition across the least direct gap doesn't describe the edge.", "Some polarisation reaches 1 per μm at 1.30 eV, and at 1.74 eV all of them do, a spread of 0.44 eV. By axis, it is first reached at 1.30 eV across c and 1.74 eV along c.", "Up to 8 eV, the mean ε₂, smoothed by 0.1 eV, has 5 peaks, of which the lowest in energy and the most prominent are 11 at 1.5 eV, 6.2 at 2.5 eV, 8.3 at 3.4 eV and 5.7 at 5.3 eV.", "Light of 589 nm lies above the direct gap, so the index there is the real part of a complex one, which we haven't tested and which can change fast with the wavelength. The mean index rises by 0.3785 from 656 to 486 nm, for an Abbe number of 3.8, which doesn't count, since the crystal absorbs at or near those wavelengths.", "Sunlight (AM1.5G) offers 44.5 mA/cm² above the band gap of 1.08 eV, of which a film 500 nm thick on a mirror, with no reflection at its front, absorbs 35.8 by direct transitions. With only the radiative loss of a perfect absorber with that gap, a film's efficiency would be 25.8%. That is as uncertain as the absorption near the edge.", "The shift exceeds the gap that it corrects, so the strength of the absorption near the edge is uncertain. Where that absorption is strong, the index is uncertain too, even at long wavelengths. In a magnet one shift for all transitions is crude, and those within an ion's own shell, which colour many such crystals, are missing. With Pu, spin–orbit coupling could lower the edge by anything from almost nothing to about 1.2 eV, and no value from this spectrum is corrected for that. If p, d or f levels of Pu form a band edge, spin–orbit coupling mixes them, which can brighten a weak or forbidden transition, though not one that parity forbids, and can shrink the spread between polarisations. r²SCAN+U misplaces the f levels of Pu, so the transitions from or to them are unreliable.", "The remaining notes are on the crystal's structure and ground state.", "The crystal's relaxation began in space group Fm-3m with 10 atoms in the primitive cell, and didn't keep that symmetry.", "The ground state's moments on plutonium are the spins alone, without the orbital moments that spin–orbit coupling brings. The real moments on plutonium, and their order, may be quite different, or they may vanish."]}, "run_times": {"this_property": ["HSE06 single point with band energies, 3 runs (10 atoms, 75 k-points, spin-polarised): from 55 s to 1.8 min (both of those: bands at 5 k-points) on 16 vCPUs, summing to 3.7 min.", "PBEsol+U single point, 4 runs (10 atoms, 3×3×3 k-mesh, spin-polarised): 4 to 5 s each on 4 vCPUs (AMD EPYC), summing to 19 s.", "PBEsol+U search for the lowest filling of the orbitals (10 atoms, 3×3×3 k-mesh, spin-polarised, light settings): 17 s on 4 vCPUs (AMD EPYC).", "r²SCAN+U single point with independent-particle optics, 2 runs (10 atoms, 7×7×7 k-mesh, spin-polarised): 35 s (1 k-point for the optics, 30 empty bands) and 4.6 min (47 empty bands, k·p interpolation between the k-points) on 4 vCPUs (AMD EPYC).", "Together these used 83 vCPU-minutes."]}}